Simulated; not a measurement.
{"material": "amorphous NbYO₄ on 4H-SiC", "family": "amorphous insulators on GaN and silicon carbide", "design": {"channel": "4H-SiC", "host": "Y", "guest": "Nb", "share": 0.5, "nitrogen": 0}, "what": "one periodic stack of amorphous NbYO₄ and 4H-SiC(0001), with two interfaces", "formula": "Nb15Y15C120H24O72Si120", "method": "Quenched from the melt with the learned potential PET-MAD, and partly relaxed in r²SCAN with the channel's inner planes held. The barriers use this stack's line-up, HSE06 edges for the channel, and dielectric-dependent PBE0 edges for the vibrating glass. The channel is two mirrored halves, whose backs are capped with hydrogen and face each other across a gap.", "check_against_measurements": {"summary": "Barriers for holes were compared with 18 photoemission values from three groups, mostly of simple oxides on GaN. A change of insulator within one group's values was 0.63 eV off, against 1.03 eV for predicting no change, but among the metal oxides alone it was hardly better than predicting no change. Barriers for electrons failed the same check (1.6 eV off, no better than no change), and oxynitrides, the interface's own dipole and the other properties are unchecked.", "properties": {"barrier for holes": {"bar": "missed, with an error in a change of 0.63 eV, where 0.5 was allowed and predicting no change gives 1.03", "least_change_taken_as_resolved": "0.65 eV"}}, "failed": {"barrier for electrons": "an error in a change of 1.63 eV, against a bar of 0.50 and 1.60 for predicting no change"}}, "known_limit": "Against 12 measured cases on GaN and SiC, ten of this method's conduction edges were within about 0.8 eV, as often high as low. MgO's was about 3 eV too low, and that of an oxide of Al and Ti 1.5 eV too high. So a change in the barrier for electrons between insulators was no better than predicting none.", "caveats": ["By our own rule, a cell is partly crystallised if its cations' strongest Bragg peak is over half a perfect crystal's. Glassy ones have 0.15 to 0.4 of it, and some lie between.", "The hybrid's gaps of these glasses can miss those of real films by about 2 eV either way. Silica's is 9.9 eV against a measured 8.9 (Afanas'ev and Stesmans, 2000), and MgO's barriers on GaN are 2.3 eV for holes and 0.1 for electrons, against a measured 1.2 and 2.8 (Supardan and colleagues, 2019)."], "quench_ps": 13.8, "partly_crystallised": false, "strongest_bragg_peak_of_the_cations": 0.256, "barriers_ev": {"electrons": -0.067, "holes": 2.383}, "r2scan_gap_at_one_k_point_ev": 1.945, "largest_force_left_ev_angstrom": 0.109, "structure_from_learned_potential": {"lattice_angstrom": [[9.228, 5.328, 0.0], [-9.228, 5.328, 0.0], [0.0, 0.0, 44.289]], "sites_fractional": [["Si", 0.9967, 0.5017, 0.62], ["Si", 0.1688, 0.8361, 0.6199], ["Si", 0.0059, 0.002, 0.6193], ["Si", 0.1668, 0.3349, 0.6189], ["Si", 0.3361, 0.6656, 0.6192], ["Si", 0.3357, 0.1719, 0.6176], ["Si", 0.5052, 0.5045, 0.6185], ["Si", 0.6699, 0.8369, 0.6199], ["Si", 0.5019, 0.9995, 0.6185], ["Si", 0.6673, 0.3364, 0.6188], ["Si", 0.8343, 0.6678, 0.6187], ["Si", 0.8309, 0.1683, 0.6182], ["C", 0.1673, 0.668, 0.6062], ["C", 0.3347, 0.0018, 0.6052], ["C", 0.1674, 0.1688, 0.6043], ["C", 0.3344, 0.4996, 0.6045], ["C", 0.5023, 0.8334, 0.6047], ["C", 0.5022, 0.3361, 0.6042], ["C", 0.6703, 0.6718, 0.6047], ["C", 0.8374, 0.0028, 0.6055], ["C", 0.6654, 0.1682, 0.6043], ["C", 0.8335, 0.5018, 0.6042], ["C", 0.0026, 0.8345, 0.605], ["C", 0.9997, 0.3359, 0.6054], ["Si", 0.1664, 0.6669, 0.5626], ["Si", 0.3334, 1.0, 0.5621], ["Si", 0.1665, 0.1671, 0.5618], ["Si", 0.3334, 0.4998, 0.5621], ["Si", 0.5006, 0.833, 0.5621], ["Si", 0.5004, 0.3338, 0.5618], ["Si", 0.6672, 0.6679, 0.5621], ["Si", 0.8341, 0.0002, 0.5623], ["Si", 0.6662, 0.167, 0.5618], ["Si", 0.8334, 0.5003, 0.5619], ["Si", 0.0005, 0.8334, 0.5622], ["Si", 0.9999, 0.334, 0.5623], ["C", 0.1667, 0.5, 0.5478], ["C", 0.3333, 0.8333, 0.5478], ["C", 0.1667, 1.0, 0.5478], ["C", 0.3333, 0.3333, 0.5478], ["C", 0.5, 0.6667, 0.5478], ["C", 0.5, 0.1667, 0.5478], ["C", 0.6667, 0.5, 0.5478], ["C", 0.8333, 0.8333, 0.5478], ["C", 0.6667, 1.0, 0.5478], ["C", 0.8333, 0.3333, 0.5478], ["C", 0.0, 0.6667, 0.5478], ["C", 0.0, 0.1667, 0.5478], ["Si", 0.1667, 0.5, 0.5051], ["Si", 0.3333, 0.8333, 0.5051], ["Si", 0.1667, 1.0, 0.5051], ["Si", 0.3333, 0.3333, 0.5051], ["Si", 0.5, 0.6667, 0.5051], ["Si", 0.5, 0.1667, 0.5051], ["Si", 0.6667, 0.5, 0.5051], ["Si", 0.8333, 0.8333, 0.5051], ["Si", 0.6667, 1.0, 0.5051], ["Si", 0.8333, 0.3333, 0.5051], ["Si", 0.0, 0.6667, 0.5051], ["Si", 0.0, 0.1667, 0.5051], ["C", 0.1667, 0.6667, 0.4908], ["C", 0.3333, 0.0, 0.4908], ["C", 0.1667, 0.1667, 0.4908], ["C", 0.3333, 0.5, 0.4908], ["C", 0.5, 0.8333, 0.4908], ["C", 0.5, 0.3333, 0.4908], ["C", 0.6667, 0.6667, 0.4908], ["C", 0.8333, 0.0, 0.4908], ["C", 0.6667, 0.1667, 0.4908], ["C", 0.8333, 0.5, 0.4908], ["C", 0.0, 0.8333, 0.4908], ["C", 0.0, 0.3333, 0.4908], ["Si", 0.1667, 0.6667, 0.4482], ["Si", 0.3333, 0.0, 0.4482], ["Si", 0.1667, 0.1667, 0.4482], ["Si", 0.3333, 0.5, 0.4482], ["Si", 0.5, 0.8333, 0.4482], ["Si", 0.5, 0.3333, 0.4482], ["Si", 0.6667, 0.6667, 0.4482], ["Si", 0.8333, 0.0, 0.4482], ["Si", 0.6667, 0.1667, 0.4482], ["Si", 0.8333, 0.5, 0.4482], ["Si", 0.0, 0.8333, 0.4482], ["Si", 0.0, 0.3333, 0.4482], ["C", 1.0, 0.5, 0.4341], ["C", 0.1667, 0.8333, 0.4341], ["C", 0.0, 0.0, 0.4341], ["C", 0.1667, 0.3333, 0.4341], ["C", 0.3333, 0.6667, 0.4341], ["C", 0.3333, 0.1667, 0.4341], ["C", 0.5, 0.5, 0.4341], ["C", 0.6667, 0.8333, 0.4341], ["C", 0.5, 1.0, 0.4341], ["C", 0.6667, 0.3333, 0.4341], ["C", 0.8333, 0.6667, 0.4341], ["C", 0.8333, 0.1667, 0.4341], ["Si", 1.0, 0.5, 0.3914], ["Si", 0.1667, 0.8333, 0.3914], ["Si", 0.0, 0.0, 0.3914], ["Si", 0.1667, 0.3333, 0.3914], ["Si", 0.3333, 0.6667, 0.3914], ["Si", 0.3333, 0.1667, 0.3914], ["Si", 0.5, 0.5, 0.3914], ["Si", 0.6667, 0.8333, 0.3914], ["Si", 0.5, 1.0, 0.3914], ["Si", 0.6667, 0.3333, 0.3914], ["Si", 0.8333, 0.6667, 0.3914], ["Si", 0.8333, 0.1667, 0.3914], ["C", 0.1667, 0.6667, 0.3771], ["C", 0.3333, 0.0, 0.3771], ["C", 0.1667, 0.1667, 0.3771], ["C", 0.3333, 0.5, 0.3771], ["C", 0.5, 0.8333, 0.3771], ["C", 0.5, 0.3333, 0.3771], ["C", 0.6667, 0.6667, 0.3771], ["C", 0.8333, 0.0, 0.3771], ["C", 0.6667, 0.1667, 0.3771], ["C", 0.8333, 0.5, 0.3771], ["C", 0.0, 0.8333, 0.3771], ["C", 0.0, 0.3333, 0.3771], ["H", 0.1667, 0.6667, 0.353], ["H", 0.3333, 0.0, 0.353], ["H", 0.1667, 0.1667, 0.353], ["H", 0.3333, 0.5, 0.353], ["H", 0.5, 0.8333, 0.353], ["H", 0.5, 0.3333, 0.353], ["H", 0.6667, 0.6667, 0.353], ["H", 0.8333, 0.0, 0.353], ["H", 0.6667, 0.1667, 0.353], ["H", 0.8333, 0.5, 0.353], ["H", 0.0, 0.8333, 0.353], ["H", 0.0, 0.3333, 0.353], ["Si", 0.9991, 0.5043, 0.9989], ["Si", 0.1637, 0.836, 0.9999], ["Si", 0.0017, 0.0029, 0.999], ["Si", 0.165, 0.3355, 0.9983], ["Si", 0.3376, 0.6677, 0.9979], ["Si", 0.3357, 0.1717, 0.002], ["Si", 0.5017, 0.5016, 0.0011], ["Si", 0.6634, 0.8305, 0.998], ["Si", 0.493, 0.001, 0.0001], ["Si", 0.6689, 0.3356, 0.0004], ["Si", 0.8324, 0.6687, 0.0019], ["Si", 0.8288, 0.1675, 0.9991], ["C", 0.1688, 0.6697, 0.0123], ["C", 0.3286, 0.0003, 0.0149], ["C", 0.1672, 0.1707, 0.014], ["C", 0.3328, 0.5007, 0.0137], ["C", 0.4995, 0.8354, 0.0132], ["C", 0.5029, 0.3362, 0.0148], ["C", 0.6666, 0.6692, 0.0147], ["C", 0.8313, 0.0002, 0.0124], ["C", 0.6629, 0.1658, 0.0142], ["C", 0.8344, 0.5026, 0.0147], ["C", 0.9998, 0.8355, 0.0145], ["C", 0.9974, 0.3355, 0.013], ["Si", 0.1673, 0.6672, 0.0561], ["Si", 0.3322, 0.9995, 0.0572], ["Si", 0.1665, 0.1677, 0.0566], ["Si", 0.3328, 0.5001, 0.0564], ["Si", 0.5001, 0.8336, 0.0562], ["Si", 0.5007, 0.3339, 0.0572], ["Si", 0.6666, 0.6676, 0.0571], ["Si", 0.8327, 0.9999, 0.0559], ["Si", 0.6662, 0.1662, 0.0567], ["Si", 0.8337, 0.5001, 0.0571], ["Si", 0.0004, 0.834, 0.057], ["Si", 0.9995, 0.3337, 0.0561], ["C", 0.1667, 0.5, 0.0709], ["C", 0.3333, 0.8333, 0.0709], ["C", 0.1667, 1.0, 0.0709], ["C", 0.3333, 0.3333, 0.0709], ["C", 0.5, 0.6667, 0.0709], ["C", 0.5, 0.1667, 0.0709], ["C", 0.6667, 0.5, 0.0709], ["C", 0.8333, 0.8333, 0.0709], ["C", 0.6667, 1.0, 0.0709], ["C", 0.8333, 0.3333, 0.0709], ["C", 0.0, 0.6667, 0.0709], ["C", 0.0, 0.1667, 0.0709], ["Si", 0.1667, 0.5, 0.1137], ["Si", 0.3333, 0.8333, 0.1137], ["Si", 0.1667, 1.0, 0.1137], ["Si", 0.3333, 0.3333, 0.1137], ["Si", 0.5, 0.6667, 0.1137], ["Si", 0.5, 0.1667, 0.1137], ["Si", 0.6667, 0.5, 0.1137], ["Si", 0.8333, 0.8333, 0.1137], ["Si", 0.6667, 1.0, 0.1137], ["Si", 0.8333, 0.3333, 0.1137], ["Si", 0.0, 0.6667, 0.1137], ["Si", 0.0, 0.1667, 0.1137], ["C", 0.1667, 0.6667, 0.1279], ["C", 0.3333, 0.0, 0.1279], ["C", 0.1667, 0.1667, 0.1279], ["C", 0.3333, 0.5, 0.1279], ["C", 0.5, 0.8333, 0.1279], ["C", 0.5, 0.3333, 0.1279], ["C", 0.6667, 0.6667, 0.1279], ["C", 0.8333, 0.0, 0.1279], ["C", 0.6667, 0.1667, 0.1279], ["C", 0.8333, 0.5, 0.1279], ["C", 0.0, 0.8333, 0.1279], ["C", 0.0, 0.3333, 0.1279], ["Si", 0.1667, 0.6667, 0.1706], ["Si", 0.3333, 0.0, 0.1706], ["Si", 0.1667, 0.1667, 0.1706], ["Si", 0.3333, 0.5, 0.1706], ["Si", 0.5, 0.8333, 0.1706], ["Si", 0.5, 0.3333, 0.1706], ["Si", 0.6667, 0.6667, 0.1706], ["Si", 0.8333, 0.0, 0.1706], ["Si", 0.6667, 0.1667, 0.1706], ["Si", 0.8333, 0.5, 0.1706], ["Si", 0.0, 0.8333, 0.1706], ["Si", 0.0, 0.3333, 0.1706], ["C", 1.0, 0.5, 0.1846], ["C", 0.1667, 0.8333, 0.1846], ["C", 0.0, 0.0, 0.1846], ["C", 0.1667, 0.3333, 0.1846], ["C", 0.3333, 0.6667, 0.1846], ["C", 0.3333, 0.1667, 0.1846], ["C", 0.5, 0.5, 0.1846], ["C", 0.6667, 0.8333, 0.1846], ["C", 0.5, 1.0, 0.1846], ["C", 0.6667, 0.3333, 0.1846], ["C", 0.8333, 0.6667, 0.1846], ["C", 0.8333, 0.1667, 0.1846], ["Si", 1.0, 0.5, 0.2274], ["Si", 0.1667, 0.8333, 0.2274], ["Si", 0.0, 0.0, 0.2274], ["Si", 0.1667, 0.3333, 0.2274], ["Si", 0.3333, 0.6667, 0.2274], ["Si", 0.3333, 0.1667, 0.2274], ["Si", 0.5, 0.5, 0.2274], ["Si", 0.6667, 0.8333, 0.2274], ["Si", 0.5, 1.0, 0.2274], ["Si", 0.6667, 0.3333, 0.2274], ["Si", 0.8333, 0.6667, 0.2274], ["Si", 0.8333, 0.1667, 0.2274], ["C", 0.1667, 0.6667, 0.2416], ["C", 0.3333, 0.0, 0.2416], ["C", 0.1667, 0.1667, 0.2416], ["C", 0.3333, 0.5, 0.2416], ["C", 0.5, 0.8333, 0.2416], ["C", 0.5, 0.3333, 0.2416], ["C", 0.6667, 0.6667, 0.2416], ["C", 0.8333, 0.0, 0.2416], ["C", 0.6667, 0.1667, 0.2416], ["C", 0.8333, 0.5, 0.2416], ["C", 0.0, 0.8333, 0.2416], ["C", 0.0, 0.3333, 0.2416], ["H", 0.1667, 0.6667, 0.2658], ["H", 0.3333, 0.0, 0.2658], ["H", 0.1667, 0.1667, 0.2658], ["H", 0.3333, 0.5, 0.2658], ["H", 0.5, 0.8333, 0.2658], ["H", 0.5, 0.3333, 0.2658], ["H", 0.6667, 0.6667, 0.2658], ["H", 0.8333, 0.0, 0.2658], ["H", 0.6667, 0.1667, 0.2658], ["H", 0.8333, 0.5, 0.2658], ["H", 0.0, 0.8333, 0.2658], ["H", 0.0, 0.3333, 0.2658], ["O", 0.5714, 0.6177, 0.7825], ["Y", 0.3621, 0.8465, 0.7968], ["Y", 0.613, 0.9755, 0.9299], ["O", 0.2055, 0.5502, 0.8732], ["Nb", 0.8135, 0.4902, 0.6853], ["Nb", 0.2079, 0.4696, 0.7461], ["O", 0.6438, 0.8112, 0.9611], ["Nb", 0.3962, 0.5039, 0.8113], ["O", 0.1566, 0.8455, 0.9606], ["O", 0.1123, 0.6703, 0.8085], ["O", 0.2229, 0.3487, 0.8315], ["Y", 0.2873, 0.7556, 0.6912], ["O", 0.5153, 0.2684, 0.8716], ["O", 0.9456, 0.8134, 0.9059], ["O", 0.0698, 0.1789, 0.8746], ["O", 0.8151, 0.1651, 0.6552], ["O", 0.9788, 0.3368, 0.9153], ["O", 0.0422, 0.0753, 0.8025], ["O", 0.8763, 0.6532, 0.7118], ["O", 0.6758, 0.3495, 0.6557], ["Y", 0.2083, 0.1366, 0.7601], ["O", 0.516, 0.5099, 0.9645], ["O", 0.2297, 0.1109, 0.9124], ["O", 0.1621, 0.3313, 0.6562], ["O", 0.234, 0.9608, 0.783], ["O", 0.8332, 0.0447, 0.7029], ["O", 0.1796, 0.8513, 0.6582], ["O", 0.6545, 0.6087, 0.9034], ["O", 0.3992, 0.9896, 0.9047], ["Nb", 0.8117, 0.3281, 0.9325], ["O", 0.5035, 0.481, 0.8423], ["O", 0.4155, 0.5453, 0.7276], ["Nb", 0.9617, 0.4761, 0.8049], ["O", 0.8227, 0.0021, 0.8414], ["O", 0.8418, 0.6755, 0.9648], ["O", 0.3374, 0.9872, 0.7056], ["O", 0.8147, 0.0131, 0.9111], ["O", 0.4941, 0.028, 0.8309], ["Y", 0.7508, 0.8361, 0.8043], ["O", 0.7974, 0.7278, 0.8434], ["Y", 0.7093, 0.5071, 0.8642], ["O", 0.9782, 0.4963, 0.6573], ["O", 0.5866, 0.8787, 0.7771], ["O", 0.353, 0.1725, 0.965], ["O", 0.1284, 0.2844, 0.7269], ["O", 0.0261, 0.9957, 0.6566], ["O", 0.1555, 0.3369, 0.9617], ["O", 0.8678, 0.392, 0.7098], ["O", 0.8156, 0.1691, 0.9617], ["O", 0.1696, 0.5281, 0.7076], ["Nb", 0.1197, 0.6522, 0.8671], ["O", 0.2586, 0.0913, 0.8467], ["O", 0.9281, 0.5317, 0.8508], ["Y", 0.7518, 0.5939, 0.7554], ["O", 0.516, 0.8406, 0.709], ["O", 0.8927, 0.779, 0.7827], ["Nb", 0.956, 0.6897, 0.9314], ["O", 0.5119, 0.9917, 0.6554], ["Y", 0.0238, 0.149, 0.9275], ["Nb", 0.6624, 0.009, 0.685], ["O", 0.798, 0.464, 0.7903], ["Nb", 0.5317, 0.742, 0.7452], ["O", 0.3546, 0.468, 0.912], ["Nb", 0.5242, 0.6198, 0.9294], ["Y", 0.3164, 0.3058, 0.8727], ["O", 0.2322, 0.8405, 0.8521], ["Nb", 0.408, 0.0678, 0.8617], ["O", 0.3472, 0.6605, 0.961], ["O", 0.7071, 0.7597, 0.7317], ["Nb", 0.5011, 0.2043, 0.7204], ["O", 0.3228, 0.6896, 0.7565], ["O", 0.1231, 0.6903, 0.9096], ["O", 0.9978, 0.518, 0.9614], ["O", 0.8366, 0.6655, 0.6558], ["O", 0.834, 0.5082, 0.9117], ["O", 0.3283, 0.1776, 0.6547], ["O", 0.4679, 0.9995, 0.9633], ["Y", 0.0749, 0.8766, 0.8161], ["O", 0.9381, 0.3026, 0.8246], ["Y", 0.1827, 0.5214, 0.9284], ["Y", 0.99, 0.3011, 0.6896], ["O", 0.0477, 0.4415, 0.7706], ["Nb", 0.2984, 0.0221, 0.9369], ["Y", 0.3557, 0.4156, 0.6864], ["Y", 0.8503, 0.837, 0.6907], ["O", 0.6872, 0.3389, 0.964], ["O", 0.3846, 0.6639, 0.8191], ["O", 0.5159, 0.5103, 0.6546], ["O", 0.0147, 0.0065, 0.963], ["O", 0.2913, 0.3823, 0.7753], ["O", 0.3384, 0.6603, 0.6557], ["Nb", 0.2042, 0.0259, 0.6841], ["O", 0.5399, 0.7761, 0.9044], ["O", 0.6289, 0.1321, 0.7112], ["O", 0.0708, 0.976, 0.715], ["O", 0.6852, 0.8559, 0.6573], ["Nb", 0.0064, 0.1754, 0.8352], ["O", 0.322, 0.2126, 0.7103], ["Y", 0.7648, 0.8425, 0.8821], ["O", 0.623, 0.4071, 0.7131], ["O", 0.4606, 0.201, 0.7592], ["O", 0.6787, 0.1928, 0.9089]]}, "structure_after_r2scan": {"lattice_angstrom": [[9.228, 5.328, 0.0], [-9.228, 5.328, 0.0], [0.0, 0.0, 44.289]], "sites_fractional": [["Si", 0.9968, 0.5001, 0.6197], ["Si", 0.1685, 0.8338, 0.6193], ["Si", 0.006, 1.0, 0.6191], ["Si", 0.1668, 0.3335, 0.6189], ["Si", 0.3355, 0.664, 0.6189], ["Si", 0.3355, 0.1703, 0.6176], ["Si", 0.5048, 0.503, 0.6182], ["Si", 0.6693, 0.8343, 0.6195], ["Si", 0.5021, 0.9981, 0.6184], ["Si", 0.6672, 0.3346, 0.6186], ["Si", 0.8337, 0.6654, 0.6185], ["Si", 0.8303, 0.1658, 0.6185], ["C", 0.1669, 0.6663, 0.6059], ["C", 0.3349, 0.0007, 0.6053], ["C", 0.1675, 0.1675, 0.6044], ["C", 0.3342, 0.4984, 0.6045], ["C", 0.5019, 0.832, 0.6046], ["C", 0.5017, 0.3343, 0.6042], ["C", 0.6699, 0.6699, 0.6045], ["C", 0.8373, 0.0011, 0.6056], ["C", 0.6656, 0.1667, 0.6044], ["C", 0.8334, 0.5, 0.6041], ["C", 0.002, 0.8325, 0.6049], ["C", 0.9993, 0.3339, 0.6056], ["Si", 0.1663, 0.6665, 0.5625], ["Si", 0.3336, 0.9999, 0.5621], ["Si", 0.1665, 0.1668, 0.5618], ["Si", 0.3333, 0.4995, 0.562], ["Si", 0.5005, 0.8328, 0.5621], ["Si", 0.5003, 0.3334, 0.5618], ["Si", 0.6672, 0.6675, 0.562], ["Si", 0.8342, 1.0, 0.5624], ["Si", 0.6663, 0.1668, 0.5619], ["Si", 0.8334, 0.4999, 0.5619], ["Si", 0.0003, 0.833, 0.5621], ["Si", 0.9997, 0.3336, 0.5623], ["C", 0.1667, 0.5, 0.5478], ["C", 0.3333, 0.8333, 0.5478], ["C", 0.1667, 1.0, 0.5478], ["C", 0.3333, 0.3333, 0.5478], ["C", 0.5, 0.6667, 0.5478], ["C", 0.5, 0.1667, 0.5478], ["C", 0.6667, 0.5, 0.5478], ["C", 0.8333, 0.8333, 0.5478], ["C", 0.6667, 1.0, 0.5478], ["C", 0.8333, 0.3333, 0.5478], ["C", 0.0, 0.6667, 0.5478], ["C", 0.0, 0.1667, 0.5478], ["Si", 0.1667, 0.5, 0.5051], ["Si", 0.3333, 0.8333, 0.5051], ["Si", 0.1667, 1.0, 0.5051], ["Si", 0.3333, 0.3333, 0.5051], ["Si", 0.5, 0.6667, 0.5051], ["Si", 0.5, 0.1667, 0.5051], ["Si", 0.6667, 0.5, 0.5051], ["Si", 0.8333, 0.8333, 0.5051], ["Si", 0.6667, 1.0, 0.5051], ["Si", 0.8333, 0.3333, 0.5051], ["Si", 0.0, 0.6667, 0.5051], ["Si", 0.0, 0.1667, 0.5051], ["C", 0.1667, 0.6667, 0.4908], ["C", 0.3333, 0.0, 0.4908], ["C", 0.1667, 0.1667, 0.4908], ["C", 0.3333, 0.5, 0.4908], ["C", 0.5, 0.8333, 0.4908], ["C", 0.5, 0.3333, 0.4908], ["C", 0.6667, 0.6667, 0.4908], ["C", 0.8333, 0.0, 0.4908], ["C", 0.6667, 0.1667, 0.4908], ["C", 0.8333, 0.5, 0.4908], ["C", 0.0, 0.8333, 0.4908], ["C", 0.0, 0.3333, 0.4908], ["Si", 0.1667, 0.6667, 0.4482], ["Si", 0.3333, 0.0, 0.4482], ["Si", 0.1667, 0.1667, 0.4482], ["Si", 0.3333, 0.5, 0.4482], ["Si", 0.5, 0.8333, 0.4482], ["Si", 0.5, 0.3333, 0.4482], ["Si", 0.6667, 0.6667, 0.4482], ["Si", 0.8333, 0.0, 0.4482], ["Si", 0.6667, 0.1667, 0.4482], ["Si", 0.8333, 0.5, 0.4482], ["Si", 0.0, 0.8333, 0.4482], ["Si", 0.0, 0.3333, 0.4482], ["C", 1.0, 0.5, 0.4341], ["C", 0.1667, 0.8333, 0.4341], ["C", 0.0, 0.0, 0.4341], ["C", 0.1667, 0.3333, 0.4341], ["C", 0.3333, 0.6667, 0.4341], ["C", 0.3333, 0.1667, 0.4341], ["C", 0.5, 0.5, 0.4341], ["C", 0.6667, 0.8333, 0.4341], ["C", 0.5, 1.0, 0.4341], ["C", 0.6667, 0.3333, 0.4341], ["C", 0.8333, 0.6667, 0.4341], ["C", 0.8333, 0.1667, 0.4341], ["Si", 1.0, 0.5, 0.3914], ["Si", 0.1667, 0.8333, 0.3914], ["Si", 0.0, 0.0, 0.3914], ["Si", 0.1667, 0.3333, 0.3914], ["Si", 0.3333, 0.6667, 0.3914], ["Si", 0.3333, 0.1667, 0.3914], ["Si", 0.5, 0.5, 0.3914], ["Si", 0.6667, 0.8333, 0.3914], ["Si", 0.5, 1.0, 0.3914], ["Si", 0.6667, 0.3333, 0.3914], ["Si", 0.8333, 0.6667, 0.3914], ["Si", 0.8333, 0.1667, 0.3914], ["C", 0.1667, 0.6667, 0.3771], ["C", 0.3333, 0.0, 0.3771], ["C", 0.1667, 0.1667, 0.3771], ["C", 0.3333, 0.5, 0.3771], ["C", 0.5, 0.8333, 0.3771], ["C", 0.5, 0.3333, 0.3771], ["C", 0.6667, 0.6667, 0.3771], ["C", 0.8333, 0.0, 0.3771], ["C", 0.6667, 0.1667, 0.3771], ["C", 0.8333, 0.5, 0.3771], ["C", 0.0, 0.8333, 0.3771], ["C", 0.0, 0.3333, 0.3771], ["H", 0.1667, 0.6667, 0.353], ["H", 0.3333, 0.0, 0.353], ["H", 0.1667, 0.1667, 0.353], ["H", 0.3333, 0.5, 0.353], ["H", 0.5, 0.8333, 0.353], ["H", 0.5, 0.3333, 0.353], ["H", 0.6667, 0.6667, 0.353], ["H", 0.8333, 0.0, 0.353], ["H", 0.6667, 0.1667, 0.353], ["H", 0.8333, 0.5, 0.353], ["H", 0.0, 0.8333, 0.353], ["H", 0.0, 0.3333, 0.353], ["Si", 0.9977, 0.5016, 0.9992], ["Si", 0.1623, 0.833, 0.0003], ["Si", 0.0005, 0.0006, 0.999], ["Si", 0.1639, 0.3329, 0.9985], ["Si", 0.3365, 0.6653, 0.9981], ["Si", 0.3341, 0.1688, 0.0019], ["Si", 0.5, 0.4985, 0.0016], ["Si", 0.6626, 0.8279, 0.9983], ["Si", 0.493, 0.9993, 0.0003], ["Si", 0.6679, 0.3332, 0.0007], ["Si", 0.8313, 0.6662, 0.0022], ["Si", 0.8282, 0.1646, 0.9994], ["C", 0.1679, 0.6673, 0.0124], ["C", 0.328, 0.9983, 0.0148], ["C", 0.1662, 0.1683, 0.0139], ["C", 0.3317, 0.4986, 0.0138], ["C", 0.4988, 0.8336, 0.0131], ["C", 0.5015, 0.3332, 0.0148], ["C", 0.6655, 0.6665, 0.0148], ["C", 0.8306, 0.9978, 0.0125], ["C", 0.6626, 0.1639, 0.0143], ["C", 0.8332, 0.5004, 0.0149], ["C", 0.9987, 0.8335, 0.0145], ["C", 0.9966, 0.3332, 0.0131], ["Si", 0.1671, 0.6668, 0.0561], ["Si", 0.332, 0.9991, 0.0572], ["Si", 0.1664, 0.1673, 0.0566], ["Si", 0.3326, 0.4996, 0.0565], ["Si", 0.5, 0.8333, 0.0562], ["Si", 0.5004, 0.3334, 0.0572], ["Si", 0.6665, 0.6672, 0.0571], ["Si", 0.8324, 0.9993, 0.056], ["Si", 0.666, 0.1658, 0.0568], ["Si", 0.8335, 0.4997, 0.0571], ["Si", 0.0002, 0.8337, 0.057], ["Si", 0.9992, 0.3333, 0.0562], ["C", 0.1667, 0.5, 0.0709], ["C", 0.3333, 0.8333, 0.0709], ["C", 0.1667, 1.0, 0.0709], ["C", 0.3333, 0.3333, 0.0709], ["C", 0.5, 0.6667, 0.0709], ["C", 0.5, 0.1667, 0.0709], ["C", 0.6667, 0.5, 0.0709], ["C", 0.8333, 0.8333, 0.0709], ["C", 0.6667, 1.0, 0.0709], ["C", 0.8333, 0.3333, 0.0709], ["C", 0.0, 0.6667, 0.0709], ["C", 0.0, 0.1667, 0.0709], ["Si", 0.1667, 0.5, 0.1137], ["Si", 0.3333, 0.8333, 0.1137], ["Si", 0.1667, 1.0, 0.1137], ["Si", 0.3333, 0.3333, 0.1137], ["Si", 0.5, 0.6667, 0.1137], ["Si", 0.5, 0.1667, 0.1137], ["Si", 0.6667, 0.5, 0.1137], ["Si", 0.8333, 0.8333, 0.1137], ["Si", 0.6667, 1.0, 0.1137], ["Si", 0.8333, 0.3333, 0.1137], ["Si", 0.0, 0.6667, 0.1137], ["Si", 0.0, 0.1667, 0.1137], ["C", 0.1667, 0.6667, 0.1279], ["C", 0.3333, 0.0, 0.1279], ["C", 0.1667, 0.1667, 0.1279], ["C", 0.3333, 0.5, 0.1279], ["C", 0.5, 0.8333, 0.1279], ["C", 0.5, 0.3333, 0.1279], ["C", 0.6667, 0.6667, 0.1279], ["C", 0.8333, 0.0, 0.1279], ["C", 0.6667, 0.1667, 0.1279], ["C", 0.8333, 0.5, 0.1279], ["C", 0.0, 0.8333, 0.1279], ["C", 0.0, 0.3333, 0.1279], ["Si", 0.1667, 0.6667, 0.1706], ["Si", 0.3333, 0.0, 0.1706], ["Si", 0.1667, 0.1667, 0.1706], ["Si", 0.3333, 0.5, 0.1706], ["Si", 0.5, 0.8333, 0.1706], ["Si", 0.5, 0.3333, 0.1706], ["Si", 0.6667, 0.6667, 0.1706], ["Si", 0.8333, 0.0, 0.1706], ["Si", 0.6667, 0.1667, 0.1706], ["Si", 0.8333, 0.5, 0.1706], ["Si", 0.0, 0.8333, 0.1706], ["Si", 0.0, 0.3333, 0.1706], ["C", 1.0, 0.5, 0.1846], ["C", 0.1667, 0.8333, 0.1846], ["C", 0.0, 0.0, 0.1846], ["C", 0.1667, 0.3333, 0.1846], ["C", 0.3333, 0.6667, 0.1846], ["C", 0.3333, 0.1667, 0.1846], ["C", 0.5, 0.5, 0.1846], ["C", 0.6667, 0.8333, 0.1846], ["C", 0.5, 1.0, 0.1846], ["C", 0.6667, 0.3333, 0.1846], ["C", 0.8333, 0.6667, 0.1846], ["C", 0.8333, 0.1667, 0.1846], ["Si", 1.0, 0.5, 0.2274], ["Si", 0.1667, 0.8333, 0.2274], ["Si", 0.0, 0.0, 0.2274], ["Si", 0.1667, 0.3333, 0.2274], ["Si", 0.3333, 0.6667, 0.2274], ["Si", 0.3333, 0.1667, 0.2274], ["Si", 0.5, 0.5, 0.2274], ["Si", 0.6667, 0.8333, 0.2274], ["Si", 0.5, 1.0, 0.2274], ["Si", 0.6667, 0.3333, 0.2274], ["Si", 0.8333, 0.6667, 0.2274], ["Si", 0.8333, 0.1667, 0.2274], ["C", 0.1667, 0.6667, 0.2416], ["C", 0.3333, 0.0, 0.2416], ["C", 0.1667, 0.1667, 0.2416], ["C", 0.3333, 0.5, 0.2416], ["C", 0.5, 0.8333, 0.2416], ["C", 0.5, 0.3333, 0.2416], ["C", 0.6667, 0.6667, 0.2416], ["C", 0.8333, 0.0, 0.2416], ["C", 0.6667, 0.1667, 0.2416], ["C", 0.8333, 0.5, 0.2416], ["C", 0.0, 0.8333, 0.2416], ["C", 0.0, 0.3333, 0.2416], ["H", 0.1667, 0.6667, 0.2658], ["H", 0.3333, 0.0, 0.2658], ["H", 0.1667, 0.1667, 0.2658], ["H", 0.3333, 0.5, 0.2658], ["H", 0.5, 0.8333, 0.2658], ["H", 0.5, 0.3333, 0.2658], ["H", 0.6667, 0.6667, 0.2658], ["H", 0.8333, 0.0, 0.2658], ["H", 0.6667, 0.1667, 0.2658], ["H", 0.8333, 0.5, 0.2658], ["H", 0.0, 0.8333, 0.2658], ["H", 0.0, 0.3333, 0.2658], ["O", 0.5693, 0.5974, 0.779], ["Y", 0.3603, 0.8271, 0.7977], ["Y", 0.6118, 0.9655, 0.9298], ["O", 0.2167, 0.5572, 0.8725], ["Nb", 0.8151, 0.4845, 0.6847], ["Nb", 0.2067, 0.4552, 0.746], ["O", 0.6431, 0.806, 0.9613], ["Nb", 0.398, 0.4871, 0.8102], ["O", 0.155, 0.8395, 0.9609], ["O", 0.1289, 0.6447, 0.8158], ["O", 0.2211, 0.3561, 0.8313], ["Y", 0.2803, 0.7435, 0.6909], ["O", 0.503, 0.2491, 0.8741], ["O", 0.9471, 0.8042, 0.9067], ["O", 0.0753, 0.1813, 0.8746], ["O", 0.8139, 0.1597, 0.6555], ["O", 0.9781, 0.3324, 0.9155], ["O", 0.0711, 0.0905, 0.8011], ["O", 0.8796, 0.6465, 0.7117], ["O", 0.6747, 0.3459, 0.6555], ["Y", 0.2098, 0.1222, 0.7595], ["O", 0.5111, 0.5014, 0.965], ["O", 0.2356, 0.0971, 0.9107], ["O", 0.1635, 0.3297, 0.6563], ["O", 0.2251, 0.9327, 0.7838], ["O", 0.8302, 0.035, 0.7025], ["O", 0.179, 0.8458, 0.6577], ["O", 0.6486, 0.5908, 0.9048], ["O", 0.396, 0.971, 0.9057], ["Nb", 0.8092, 0.3186, 0.9333], ["O", 0.5003, 0.4437, 0.8379], ["O", 0.4091, 0.5353, 0.7256], ["Nb", 0.9636, 0.4572, 0.8072], ["O", 0.8489, 0.9787, 0.8409], ["O", 0.8399, 0.6699, 0.965], ["O", 0.3365, 0.9766, 0.7053], ["O", 0.8152, 0.0082, 0.9103], ["O", 0.4718, 0.999, 0.8347], ["Y", 0.7132, 0.7961, 0.8088], ["O", 0.7711, 0.6922, 0.8462], ["Y", 0.7017, 0.4813, 0.8664], ["O", 0.9798, 0.4955, 0.6572], ["O", 0.5848, 0.8649, 0.7759], ["O", 0.3474, 0.1668, 0.9647], ["O", 0.1261, 0.2719, 0.7261], ["O", 0.0275, 0.9932, 0.6565], ["O", 0.1537, 0.3332, 0.9618], ["O", 0.8639, 0.3815, 0.7091], ["O", 0.8156, 0.1639, 0.9619], ["O", 0.1602, 0.5211, 0.7097], ["Nb", 0.1118, 0.6396, 0.8665], ["O", 0.2535, 0.0923, 0.8456], ["O", 0.9179, 0.5037, 0.8518], ["Y", 0.7618, 0.5943, 0.7559], ["O", 0.5107, 0.829, 0.709], ["O", 0.8798, 0.7767, 0.7859], ["Nb", 0.954, 0.6775, 0.9322], ["O", 0.5124, 0.9891, 0.6553], ["Y", 0.0229, 0.1453, 0.9276], ["Nb", 0.6583, 0.9977, 0.6847], ["O", 0.8163, 0.4645, 0.7892], ["Nb", 0.5326, 0.7276, 0.7444], ["O", 0.3504, 0.4604, 0.9121], ["Nb", 0.5206, 0.6092, 0.9301], ["Y", 0.3172, 0.3013, 0.8729], ["O", 0.1977, 0.8381, 0.8565], ["Nb", 0.3866, 0.0489, 0.864], ["O", 0.3458, 0.6575, 0.9611], ["O", 0.7062, 0.748, 0.7299], ["Nb", 0.5025, 0.1953, 0.7207], ["O", 0.3237, 0.6669, 0.7602], ["O", 0.1162, 0.6758, 0.9099], ["O", 0.9953, 0.5132, 0.9616], ["O", 0.8356, 0.6612, 0.6556], ["O", 0.8299, 0.4974, 0.9123], ["O", 0.3285, 0.1751, 0.6551], ["O", 0.4687, 0.9973, 0.9632], ["Y", 0.0714, 0.8834, 0.8173], ["O", 0.9209, 0.2727, 0.8242], ["Y", 0.1816, 0.5167, 0.9289], ["Y", 0.9892, 0.2918, 0.6896], ["O", 0.0563, 0.4291, 0.7734], ["Nb", 0.3006, 0.0134, 0.938], ["Y", 0.3582, 0.3997, 0.6855], ["Y", 0.8514, 0.8307, 0.6899], ["O", 0.6851, 0.3332, 0.9642], ["O", 0.4351, 0.6691, 0.821], ["O", 0.5165, 0.5083, 0.6544], ["O", 0.0114, 0.0033, 0.9629], ["O", 0.2953, 0.3672, 0.7741], ["O", 0.3355, 0.6571, 0.6553], ["Nb", 0.2056, 0.0176, 0.6837], ["O", 0.5436, 0.7667, 0.9045], ["O", 0.6279, 0.1216, 0.7114], ["O", 0.0716, 0.9649, 0.7146], ["O", 0.6827, 0.8493, 0.6571], ["Nb", 0.0145, 0.1676, 0.8346], ["O", 0.3222, 0.2009, 0.7108], ["Y", 0.7688, 0.8268, 0.8843], ["O", 0.6209, 0.3974, 0.7132], ["O", 0.4581, 0.1825, 0.7596], ["O", 0.6769, 0.1844, 0.9096]]}, "definitions": "The barrier for holes is the channel's valence edge less the insulator's, and that for electrons is the insulator's conduction edge less the channel's. By our own rule, the glass's valence edge passes over one filled level for every 20 anions, which in oxides usually puts it 0.2 to 0.7 eV under the highest, and with nitrogen can put it further. Its conduction edge passes over up to as many empty levels that are spread over fewer than ten atoms.", "run_times": ["r²SCAN and HSE06 on the channel's crystal (8 atoms): 8 s on 16 vCPUs (Intel Xeon).", "melt, quench and vibrations of the glass with PET-MAD, 6 runs (96 atoms): 883 to 2,058 s each on 4 vCPUs (AMD EPYC, Intel Xeon).", "r²SCAN relaxation of the glass in the DFT code, 6 runs (96 atoms): 120 to 1,867 s each on 16 vCPUs (AMD EPYC, Intel Xeon).", "levels of the glass in the DFT code, once with HSE06 and twice with dielectric-dependent PBE0, 6 runs (96 atoms): 196 to 707 s each on 16 vCPUs (AMD EPYC, Intel Xeon).", "melt and quench of the insulator on the channel with PET-MAD, 10 runs (270 atoms): 675 to 1,665 s each on 16 vCPUs (AMD EPYC, Intel Xeon).", "r²SCAN relaxation of the stack in the DFT code, 10 runs (366 atoms): 184 to 508 s each on 16 vCPUs (AMD EPYC, Intel Xeon)."]}